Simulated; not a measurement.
{"material": "AlN with Zn on 8.33% of the cation sites and Hf on 8.33% of the cation sites, as a (0001) film at -1% biaxial strain", "series": ["AlN with 4 X on cation sites and 4 Hf on cation sites, in a cell of 48 formula units, as a film at -1% strain: the element X changes", "AlN with 4 Zn on cation sites and 4 X on cation sites, in a cell of 48 formula units, as a film at -1% strain: the element X changes", "AlN with 4 Zn on cation sites and 4 Hf on cation sites, in a cell of 48 formula units, as a film: the strain changes", "AlN with n Zn on cation sites and n Hf on cation sites, in a cell of 48 formula units, as a film at -1% strain: the number n changes"], "method": "Plane-wave PAW DFT in our DFT code, with static nuclei, in a neutral periodic cell of 48 formula units, Al40Zn4Hf4N48. Structures were searched with the learned potential PET-MAD, which also proposed the steps, and relaxed on r²SCAN+rVV10's forces at the k-point (¼, ¼, ¼). Values in r²SCAN, PBEsol and LDA are each relaxed again in that functional, on its own lattice, and HSE06's are single points on the r²SCAN+rVV10 structures. Energies, gaps and charges are taken on four k-points that include Γ, after a search for lower electronic states, which also tries spin in the main method, and in the others if the gap is narrow. A gap is between the last filled and the first empty level there, a defect's included. The smooth cutoff is centred at 570 eV, or 510 eV in HSE06. The film is a bulk cell with no surfaces, whose plane is held at this strain from the same composition's stress-free wurtzite phase (positive is tensile). Its height is free. The cations are in one fixed quasi-random arrangement. Coordinations are Hoppe's effective ones, with their weighted bond lengths. The layered structure is the wurtzite's own cell, relaxed with each column's mean buckling held at zero, so it needn't be a minimum. Two cells' levels are lined up by the mean electrostatic potential at their N atoms. There is no vibrational, surface or interface energy.", "known_errors": ["The checks against measurements give mean differences, for r²SCAN+rVV10 unless another method is named. Our marks were set beforehand. A value's is in brackets, and changes between compositions or stresses have to be within 50% of their size, with 80% going the right way.", "The lattice constant a, against AlScN and GaScN films: 0.8% off on 13 values (mark 1%); the changes are 31% off; 9 of 9 go the right way. This met our marks.", "The ratio c/a, against AlScN, AlBN, GaScN and ZnMgO films: 0.9% off on 20 values (mark 1.5%); the changes are 33% off; 12 of 12 go the right way. This met our marks.", "The HSE06 gap, against AlScN, AlBN, AlYN and ZnMgO films: 12% off on 13 values (mark 10%); the changes are 39% off; 7 of 8 go the right way. This missed our marks.", "The dopant's share past which rock salt is lower than wurtzite, against where it first appears in films: 33% off on 4 values (mark 25%). This missed our marks. It's 49% against 35 to 40% in AlScN, 37% against 58% in ZnMgO, and 19% against 30% in AlCrN.", "Other dopants weren't checked, nor the effects of vacancies or strain.", "VASP's r²SCAN+rVV10 differs by 1% on 7 energies (of 339 meV per formula unit on average).", "In undoped crystals, on 33 energies (of 350 meV per formula unit on average), the differences from the RPA are 3% for r²SCAN+rVV10, 5% for r²SCAN, 9% for PBEsol, 6% for LDA and 4% for HSE06.", "A doped cell's stress-free phases are searched twice, the second time harder. So a lower form may remain.", "Another quasi-random arrangement of the dopants changed 36 energies between phases by 5% on average, and 27 meV per formula unit at most."], "energy_over_the_wurtzite_phase_meV_per_formula_unit": {"layered hexagonal (held flat)": {"r²SCAN+rVV10": 430.1, "r²SCAN": 432.8, "PBEsol": 393.4, "LDA": 404.3, "HSE06": 428.9, "methods_agree_on_the_sign": "yes"}}, "lowest_of_these": {"r²SCAN+rVV10": "wurtzite", "r²SCAN": "wurtzite", "PBEsol": "wurtzite", "LDA": "wurtzite", "HSE06": "wurtzite"}, "changes": {"from": "AlN with Zn on 8.33% of the cation sites and Hf on 8.33% of the cation sites, as a (0001) film at 0% biaxial strain", "the layered hexagonal (held flat) phase's energy over the wurtzite phase's, in meV per formula unit": {"r²SCAN+rVV10": 72.3, "r²SCAN": 70.4, "PBEsol": 70.8, "LDA": 74.2, "HSE06": 71.1, "methods_agree_on_the_sign": "yes"}, "the wurtzite phase's gap, in eV": {"r²SCAN+rVV10": 0.01, "r²SCAN": 0.01, "PBEsol": 0.01, "LDA": 0.01, "HSE06": 0.0, "methods_agree_on_the_sign": "too close to tell"}, "the wurtzite phase's last filled and first empty levels, in eV": {"HSE06": [-0.08, -0.07]}}, "phases": {"wurtzite": {"search": "PET-MAD relaxed 17 starts, of which 17 kept this phase, and r²SCAN+rVV10 refined 1.", "r²SCAN+rVV10": {"a_A": 3.13, "c_A": 5.042, "c_over_a": 1.611, "mean_u": 0.3819, "least_and_most_buckling_of_a_column_A": [0.37, 0.66], "volume_per_cation_site_A3": 21.39, "by_element": {"Al": {"coordination": 4.0, "bond_A": 1.885, "bader_charge_e": 2.5}, "Zn": {"coordination": 3.9, "bond_A": 2.024, "bader_charge_e": 1.09}, "Hf": {"coordination": 4.0, "bond_A": 2.028, "bader_charge_e": 2.32}, "N": {"coordination": 3.9, "bond_A": 1.902, "bader_charge_e": -2.37}}, "mean_stress_in_the_plane_GPa": -4.4}, "r²SCAN": {"a_A": 3.134, "c_A": 5.05}, "PBEsol": {"a_A": 3.137, "c_A": 5.049}, "LDA": {"a_A": 3.112, "c_A": 5.008}, "gap_eV": {"r²SCAN+rVV10": 2.92, "r²SCAN": 2.95, "PBEsol": 2.52, "LDA": 2.5, "HSE06": 3.74}}, "layered hexagonal (held flat)": {"r²SCAN+rVV10": {"a_A": 3.13, "c_A": 4.588, "c_over_a": 1.466, "mean_u": 0.5, "least_and_most_buckling_of_a_column_A": [0.0, 0.0], "volume_per_cation_site_A3": 19.46, "by_element": {"Al": {"coordination": 3.3, "bond_A": 1.808, "bader_charge_e": 2.52}, "Zn": {"coordination": 3.2, "bond_A": 1.908, "bader_charge_e": 1.11}, "Hf": {"coordination": 4.1, "bond_A": 1.993, "bader_charge_e": 2.32}, "N": {"coordination": 3.3, "bond_A": 1.826, "bader_charge_e": -2.39}}, "mean_stress_in_the_plane_GPa": -35.4}, "r²SCAN": {"a_A": 3.134, "c_A": 4.612}, "PBEsol": {"a_A": 3.137, "c_A": 4.58}, "LDA": {"a_A": 3.112, "c_A": 4.529}, "gap_eV": {"r²SCAN+rVV10": 2.53, "r²SCAN": 2.56, "PBEsol": 2.07, "LDA": 2.02, "HSE06": 3.26}, "last_filled_and_first_empty_levels'_shifts_from_the_wurtzite_phase_eV": {"HSE06": [1.05, 0.57]}}}, "r²SCAN+rVV10_structure_of_the_wurtzite_phase": {"cell_A": [[9.39, 0.0, 0.0], [0.0, 10.842, 0.0], [0.0, 0.0, 10.085]], "fractional_positions": {"Al": "0.9990 0.0000 0.9978; 0.1658 0.2467 0.9983; 0.0019 0.1614 0.2507; 0.1653 0.4079 0.2493; 0.9998 0.9991 0.5014; 0.1645 0.2442 0.5019; 0.0001 0.1653 0.7496; 0.1639 0.4125 0.7537; 0.0045 0.5024 0.9944; 0.1604 0.7554 0.9943; 0.0017 0.6726 0.2539; 0.1638 0.9253 0.2511; 0.9978 0.5008 0.5083; 0.1624 0.7584 0.5042; 0.0006 0.6680 0.7496; 0.1658 0.9195 0.7503; 0.3332 0.0006 0.9962; 0.5013 0.2470 0.9985; 0.3321 0.1666 0.2493; 0.5003 0.4030 0.2473; 0.5028 0.2424 0.5012; 0.3342 0.1648 0.7500; 0.3325 0.4926 0.9980; 0.4999 0.7558 0.9892; 0.4996 0.9296 0.2538; 0.5009 0.7590 0.5095; 0.4993 0.9204 0.7504; 0.8323 0.2447 0.9929; 0.6661 0.1595 0.2516; 0.6685 0.9986 0.5005; 0.8336 0.2451 0.5059; 0.6651 0.1649 0.7497; 0.8341 0.4155 0.7540; 0.6628 0.4987 0.9893; 0.8373 0.7535 0.9925; 0.8367 0.9230 0.2520; 0.6712 0.4978 0.5124; 0.8367 0.7527 0.5078; 0.6681 0.6687 0.7508; 0.8343 0.9184 0.7504", "Zn": "0.3321 0.0025 0.5031; 0.5016 0.4099 0.7541; 0.3312 0.6711 0.7576; 0.6672 0.9999 0.0001", "Hf": "0.3278 0.6699 0.2281; 0.3348 0.4972 0.5005; 0.8372 0.4127 0.2451; 0.6681 0.6740 0.2493", "N": "0.9994 0.0022 0.1874; 0.1624 0.2471 0.1879; 0.9978 0.1654 0.4394; 0.1520 0.4115 0.4369; 0.9992 0.0022 0.6888; 0.1653 0.2487 0.6903; 0.0003 0.1661 0.9382; 0.1652 0.4136 0.9422; 0.0135 0.5084 0.1861; 0.1507 0.7625 0.1850; 0.9991 0.6645 0.4416; 0.1554 0.9151 0.4343; 0.0000 0.4993 0.6949; 0.1562 0.7565 0.6890; 0.0005 0.6657 0.9380; 0.1651 0.9189 0.9402; 0.3312 0.0023 0.1888; 0.5030 0.2420 0.1893; 0.3323 0.1809 0.4335; 0.5176 0.4107 0.4358; 0.3311 0.0000 0.7013; 0.4998 0.2377 0.6846; 0.3325 0.1682 0.9412; 0.4982 0.4146 0.9542; 0.3332 0.4831 0.1965; 0.5020 0.7683 0.1806; 0.3335 0.6787 0.4370; 0.5098 0.9140 0.4373; 0.3225 0.4963 0.6949; 0.5085 0.7546 0.6929; 0.3299 0.6640 0.9749; 0.4905 0.9150 0.9353; 0.6697 0.9982 0.2014; 0.8342 0.2374 0.1850; 0.6710 0.1654 0.4400; 0.8348 0.4152 0.4477; 0.6693 0.9996 0.6890; 0.8343 0.2506 0.6925; 0.6662 0.1760 0.9343; 0.8359 0.4170 0.9482; 0.6565 0.4970 0.1830; 0.8450 0.7568 0.1852; 0.6677 0.6652 0.4511; 0.8352 0.9144 0.4411; 0.6774 0.5044 0.6953; 0.8347 0.7506 0.6930; 0.6676 0.6675 0.9445; 0.8439 0.9131 0.9350"}}, "run_times": ["one phase's search with PET-MAD, and its r²SCAN+rVV10 relaxations in our DFT code (96 atoms): 215 s on 4 vCPUs (AMD EPYC).", "one phase's search with PET-MAD, and its r²SCAN+rVV10 relaxations in our DFT code (96 atoms): 157 s on 8 vCPUs (AMD EPYC).", "one phase's r²SCAN+rVV10 relaxations in our DFT code as a clamped film, with starts and steps from PET-MAD (96 atoms): 345 s on 8 vCPUs (Intel Xeon).", "one route's r²SCAN+rVV10 relaxations and elastic bands in our DFT code, with starts and steps from PET-MAD (96 atoms): 597 s on 8 vCPUs (AMD EPYC 9755).", "r²SCAN+rVV10 single points in our DFT code, with a search for lower electronic states and Bader charges (96 atoms): 423 s on 8 vCPUs (AMD EPYC 9755).", "the phases, bands and saddle relaxed again in r²SCAN, in our DFT code, with steps from PET-MAD (96 atoms): 386 s on 8 vCPUs (AMD EPYC 9755).", "r²SCAN single points in our DFT code, with a search for lower electronic states (96 atoms): 279 s on 8 vCPUs (AMD EPYC 9755).", "the phases, bands and saddle relaxed again in PBEsol, in our DFT code, with steps from PET-MAD (96 atoms): 361 s on 8 vCPUs (AMD EPYC 9755).", "PBEsol single points in our DFT code, with a search for lower electronic states (96 atoms): 64 s on 8 vCPUs (AMD EPYC 9755).", "the phases, bands and saddle relaxed again in LDA, in our DFT code, with steps from PET-MAD (96 atoms): 466 s on 8 vCPUs (AMD EPYC 9755).", "LDA single points in our DFT code, with a search for lower electronic states (96 atoms): 50 s on 8 vCPUs (AMD EPYC 9755).", "HSE06 single points in our DFT code, with a search for lower electronic states (96 atoms): 26 s on one H100."]}